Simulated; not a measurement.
{"formula": "PdGeBi", "space_group": "C2/m", "property": "orbital make-up of the electronic states", "method": {"name": "r²SCAN, with Löwdin's projections of the states", "program": "our DFT code", "known_error": "In our tests on 61 crystals, our DFT code and VASP agreed within 0.05 eV on a centre and 1 point on a share nine times in ten, but another choice of orbitals often changes a share by 10 to 60% of itself, and typically moves a centre by 0.1 eV, or by 0.3 for an early metal's d and 0.7 for a metal's p."}, "notes": ["Our DFT code projects the states on free atoms' orbitals, made orthogonal by Löwdin's method, and our own script averages over energy, so counts and shares are approximate.", "A shell's centre is the mean energy of the middle 80% of its filled states, over all its element's atoms, and its marks are the means around their 10% and 90% points. Its count includes its share of the bonds, so a formally empty shell has one too.", "Energies are from the Fermi level, and states are counted down to −12 eV, or −17 for Ge 4s, Ge 4p, Bi 6s and Bi 6p. A shell may have gaps between its marks, so its centre is a mean and needn't be a level. Weight in a distant band can pull a mark far out, and the centre too.", "Densities of states are of both spins, and are converged to about 5%, except beside narrow peaks and in dips. Those at the Fermi level are averaged over about 0.1 eV, so beside a steep edge they take in its tail.", "The rest of the states lies in shells that aren't named, such as most elements' outer s, or in no orbital, as between the atoms. Most metals' empty p shells aren't projected on, so their neighbours' counts and shares take in part of that weight.", "These states are calculated without spin–orbit coupling, which would split Bi 6p."], "values": {"filled_shells": {"Pd 4d": {"electrons_per_atom": 9.2, "centre_eV": -3.68, "lower_mark_eV": -5.2, "upper_mark_eV": -2.2}, "Ge 4s": {"electrons_per_atom": 1.5, "centre_eV": -8.49, "lower_mark_eV": -10.9, "upper_mark_eV": -2.6}, "Ge 4p": {"electrons_per_atom": 2.6, "centre_eV": -3.46, "lower_mark_eV": null, "upper_mark_eV": -0.7}, "Bi 6s": {"electrons_per_atom": 1.8, "centre_eV": -10.93, "lower_mark_eV": -12.5, "upper_mark_eV": -4.8}, "Bi 6p": {"electrons_per_atom": 3.0, "centre_eV": -3.04, "lower_mark_eV": -6.3, "upper_mark_eV": -0.6}}, "states_at_the_fermi_level_per_eV_per_atom": 0.34, "mean_states_per_eV_per_atom_in_ranges_from_the_fermi_level": {"−1.5 to 0 eV": 0.47, "−0.3 to 0 eV": 0.37, "0 to 0.3 eV": 0.31, "0 to 1.5 eV": 0.37}, "shares_at_the_fermi_level_percent": {"Bi 6p": 45, "Ge 4p": 28, "Pd 4d": 14, "Ge 4s": 4, "Bi 6s": 3, "the rest": 6}, "states_at_the_fermi_level_per_eV_per_atom_of_its_element": {"Pd 4d": 0.14, "Ge 4s": 0.039, "Ge 4p": 0.29, "Bi 6s": 0.035, "Bi 6p": 0.47}}, "structure": {"cell": {"a": 8.777, "b": 4.039, "c": 7.644, "beta": 97.08}, "sites": [["Pd", "4i", 0.1856, 0, 0.2652], ["Ge", "4i", 0.3664, 0, 0.5488], ["Bi", "4i", 0.1343, 0, 0.866]], "relaxed_in": "r²SCAN", "starting_structure": "a calculated one from the Alexandria database"}, "ground_state": {"method": "r²SCAN", "program": "our DFT code", "energy_above_hull_meV_per_atom": 110, "magnetic_order": "none"}, "notes_on_the_results": {"notes": ["Part of Ge 4p lies far down, among the s bands, which pull its lower mark down to −8.1 eV, so that isn't given as a value.", "Within 1.5 eV of the Fermi level the density of states, per eV and atom and averaged over about 0.1 eV, is highest (0.55) at −0.90 eV. Within 1.5 eV of the Fermi level it is lowest (0.27) at the upper end of that range."]}, "run_times": {"this_property": ["Our DFT code, r²SCAN single point with density of states (6 atoms, 500 k-points, 2,916-point k-mesh for the density of states): 27 s on 16 vCPUs (AMD EPYC)."]}}